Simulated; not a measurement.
{"fragment": "ScCp3", "formula": "ScC15H15", "covered_by": "(Cp)*, 5 in the cell, or 2.5 a nm²", "abbreviations": {"Cp": "cyclopentadienyl, C5H5"}, "face": "Al₃Sc(111)", "about": "Part of a network of reactions for the thermal atomic layer deposition of Al3Sc on itself. The slab was cut from the crystal at rev-vdW-DF2's lattice (a = 4.094 Å), and is 7.3 Å thick, with its lowest 50% of atoms held and Al and Sc outermost. In rev-vdW-DF2 it had the lowest surface energy of 9 endings of 5 low-index faces that aren't polar, each in its smallest cell, at chemical potentials midway between those of the film's equilibria with its two neighbouring solids. In rev-vdW-DF2's tests of this slab with Cl, CO and an adatom, a finer k-mesh than the energies' moved an energy of adsorption by up to 0.03 eV (2.3%), a wider cell (where the site was the same) by 0.04 eV (2.8%), and more held layers by 0.11 eV (7.6%), where the percentages are of those energies' mean size.", "method": "Plane-wave PAW DFT in our DFT code. rev-vdW-DF2 made the structures and vibrations, from starts that learned potentials proposed, and r²SCAN+rVV10, optB88-vdW and RPBE are single points on those structures. optB88-vdW is close kin to rev-vdW-DF2, so their agreement shows little. RPBE has no dispersion, so it binds large fragments too weakly, to the slab and to each other. A star marks what is adsorbed. Energies are electronic, with no zero-point energy unless they say so. PET-MAD ran with D3 dispersion. The slab is Al84Sc28, with its lowest 56 atoms held, in a cell of 2.03 nm² by 30 Å, with a dipole correction. Its k-mesh is 2×2 shifted for structures and 2×2 shifted for energies, which are extrapolated from a Gaussian smearing of 0.2 eV. Each energy had a search for lower electronic states. rev-vdW-DF2's also tested for a magnet, and the other methods have spin only where it found one. In a bond or a structure the slab's atoms are marked (s) and the layer's (l), and z is from the slab's highest atom under the layer alone. Atoms count as bonded within 1.22 times the sum of their covalent radii plus 0.1 Å, and hollows of different stacking aren't told apart. Wavenumbers are with the slab held still, so by the reduced mass the stretch of a bond to one of its atoms is too low, by up to about half where that atom is much the lighter. The layer is held still too, so the stretch of a heavy atom's bond to one of its light atoms can be several times too low. The layer's copies are spectators, and whatever the equation names is added to them. Every structure has that same count, which stay whole on the slab but are arranged anew, and its energy is taken against the layer alone, as its own search arranged it, which needn't be the lowest way. What is added can squeeze the spectators into the rest of a small cell, which can cost more than on a wide face at this coverage. Only a metal atom that is added, bare or in a complex, may bond to spectators, and not if one of its ligands is their like. Any other bond to one counts as another species, and so as another step. Whether such a layer would form, or last at a process's temperature, isn't tested here.", "the_layer_alone_in_rev-vdW-DF2": {"copies_by_their_bonds": {"C to 1 Sc (×5)": 5}}, "known_errors": ["Against 9 binding energies of H, O and small molecules on Ru, Rh and Ir, derived from measurements, the mean absolute error was 0.33 eV (29% of the mean size) in rev-vdW-DF2, 0.49 (43%) in r²SCAN+rVV10, 0.33 (29%) in optB88-vdW and 0.29 (25%) in RPBE. In rev-vdW-DF2, all of them were too strong. RPBE's error is mostly that of NH₃ and two alkanes, which it binds too weakly or not at all. In rev-vdW-DF2, 7 differences between them of over 0.2 eV (0.61 on average) were 25% off, and 100% had the right sign. So rev-vdW-DF2 missed our pass mark (0.2 eV and 25%, with differences under 50% off and 85% right in sign). Trends between faces are barely tested. No measured case had a halogen, a precursor or a large ligand, or was on Mo or a compound.", "In all 26 whole reactions that were checked against tabulated enthalpies (of metal halides, carbonyls and RuO₄), all four methods put the way from the gaseous precursor to the film too far uphill, by a mean 1.6 to 1.9 eV a molecule (47% to 57% of the mean size). Their spread doesn't show this error, and how it's shared among the steps is unknown.", "That check is of clean faces. Among spectators only two values were checked, water's binding among O on Ru and CO's barrier to burning among O on Rh (with 0.44 of a layer, against the measured 0.5), and the mean absolute error was 0.18 eV (20% of the mean size) in rev-vdW-DF2, 0.33 (37%) in r²SCAN+rVV10, 0.18 (21%) in optB88-vdW and 0.27 (30%) in RPBE. These are too few for a pass.", "A lower arrangement may exist. A fragment that is no step's reactant has seldom had such a start.", "Of 161 random states and tops on covered faces, a search twice as long from another seed found one lower by over 0.1 eV for 29 (18%), by 1.12 eV at most, and only a higher one for 25. It found one for 1 of the 2 that had none.", "In 14 random cases with no spin in the narrower cells, VASP's r²SCAN+rVV10 gave the saddles' heights over their two ends within 0.008 eV of this program's on average (1.0% of their mean size), and 0.04 eV at worst."], "search": "The learned potential PET-MAD relaxed 56 starts, and then 32 changes to the lowest. The starts brought the free molecule down onto the layer or into a hole in it, or took its poses from the clean face, so a lower form may lie behind a barrier. Another learned potential relaxed the lowest again. DFT relaxed 5 of the proposed structures.", "reaction": "ScCp3(g) → ScCp3*", "its_energy_eV": {"covered": {"rev-vdW-DF2": -0.95, "r²SCAN+rVV10": -0.93, "optB88-vdW": -1.19, "RPBE": 0.69, "range": "1.88 eV, 200% of their mean size (0.26 eV without RPBE)", "signs": "differ, but only by RPBE's"}, "clean": {"rev-vdW-DF2": -1.47, "r²SCAN+rVV10": -1.48, "optB88-vdW": -1.51, "RPBE": -0.22}}, "rise_from_the_clean_face_eV": {"rev-vdW-DF2": 0.53, "r²SCAN+rVV10": 0.55, "optB88-vdW": 0.32, "RPBE": 0.91, "range": "0.59 eV, 102% of their mean size (0.23 eV without RPBE)", "signs": "agree"}, "in_rev-vdW-DF2": {"bonded": "C to 1 Sc (×5)", "bonded_on_the_clean_face": "C to 1 Sc (×5)", "bonds_to_the_slab_Å": {"C22–Sc(s)": [2.56], "C24–Sc(s)": [2.56], "C26–Sc(s)": [2.53], "C28–Sc(s)": [2.49], "C30–Sc(s)": [2.51]}, "own_bonds_Å": {"Sc1–C2": 2.47, "Sc1–C4": 2.46, "C2–C4": 1.42, "Sc1–C6": 2.46, "C4–C6": 1.42, "Sc1–C8": 2.45, "C6–C8": 1.42, "Sc1–C10": 2.47, "C2–C10": 1.42, "C8–C10": 1.42, "Sc1–C12": 2.47, "Sc1–C14": 2.45, "C12–C14": 1.42, "Sc1–C16": 2.45, "C14–C16": 1.42, "Sc1–C18": 2.48, "C16–C18": 1.42, "Sc1–C20": 2.5, "C12–C20": 1.42, "C18–C20": 1.42, "C22–C24": 1.41, "Sc1–C26": 2.59, "C24–C26": 1.42, "Sc1–C28": 2.49, "C26–C28": 1.45, "C22–C30": 1.41, "C28–C30": 1.43}, "bader_charge_e": -0.17, "bader_charges_e": {"Sc1": 1.67, "C2": -0.15, "C4": -0.17, "C6": -0.13, "C8": -0.17, "C10": -0.15, "C12": -0.17, "C14": -0.15, "C16": -0.14, "C18": -0.16, "C20": -0.15, "C22": -0.13, "C24": -0.14, "C26": -0.29, "C28": -0.33, "C30": -0.15}, "work_function_eV": {"the_layer_alone": 3.96, "with_it": 3.32}, "wavenumbers_cm-1": "20 30 43 55 67 85 92 94 122 137 158 167 209 239 246 249 259 295 304 358 396 575 587 601 602 603 606 678 694 736 769 776 779 781 784 789 799 821 823 832 833 834 834 850 876 878 881 892 981 1002 1006 1007 1008 1014 1049 1054 1054 1056 1059 1072 1096 1121 1124 1245 1248 1253 1328 1343 1353 1356 1361 1364 1411 1415 1425 1426 1428 1430 3072 3095 3117 3122 3124 3125 3133 3145 3147 3148 3150 3160 3161 3167 3196", "to_the_nearest_spectators_Å": ["H25–H(l) 1.95", "H31–H(l) 2.01", "H27–H(l) 2.04"], "structure_Å": "Sc1 0.00 0.00 5.03; C2 -1.73 1.49 5.98; H3 -2.68 1.62 5.46; C4 -1.45 0.49 6.95; H5 -2.15 -0.26 7.31; C6 -0.12 0.68 7.39; H7 0.40 0.08 8.14; C8 0.44 1.77 6.67; H9 1.45 2.16 6.78; C10 -0.57 2.27 5.80; H11 -0.47 3.13 5.14; C12 0.42 -2.42 4.73; H13 -0.40 -3.09 4.47; C14 0.83 -2.06 6.04; H15 0.38 -2.41 6.97; C16 1.94 -1.19 5.93; H17 2.49 -0.75 6.76; C18 2.22 -1.00 4.56; H19 3.01 -0.38 4.15; C20 1.28 -1.76 3.81; H21 1.24 -1.83 2.72; C22 -2.17 2.07 2.75; H23 -2.85 2.92 2.80; C24 -2.55 0.72 2.87; H25 -3.57 0.36 3.03; C26 -1.38 -0.09 2.83; H27 -1.35 -1.17 2.79; C28 -0.25 0.81 2.68; H29 0.77 0.51 2.42; C30 -0.77 2.14 2.63; H31 -0.18 3.05 2.58; Sc(s) -1.50 0.97 0.54; H(l) -4.87 -0.91 2.33; H(l) 0.94 4.65 2.09; H(l) -0.66 -2.88 1.90"}, "doubts": ["Some of these results are doubtful; see the notes after them."], "notes_on_the_results": {"doubts": ["ScCp3*, with the layer, moves an atom of the slab by about 1.12 Å, so it doesn't simply lie on the face as that was cut.", "In rev-vdW-DF2 1 of 5 starts of ScCp3* didn't stay as they were. The lowest of those bonded to a spectator, or changed or pushed off one, 0.12 eV below the given state, which may be short-lived."]}, "run_times": ["a search for a fragment's layers with the learned potential PET-MAD (192 atoms): 4,096 s on 16 vCPUs (AMD EPYC).", "anneals by molecular dynamics, and relaxations with a learned potential, and not DFT (162 atoms): 142 s on one shared H100.", "relaxations with a learned potential, and not DFT, 2 runs (162 to 193 atoms): 2 to 3 s each on one shared H100.", "rev-vdW-DF2 relaxation of a slab in our DFT code, 10 runs (162 to 193 atoms): 205 to 1,204 s each on 16 vCPUs (AMD EPYC, Intel Xeon).", "rev-vdW-DF2 single point on a slab in our DFT code, with a search for lower electronic states, 5 runs (162 to 193 atoms): 120 to 495 s each on 16 vCPUs (AMD EPYC, Intel Xeon).", "a search for a fragment's poses with the learned potential PET-MAD (143 atoms): 1,975 s on 16 vCPUs (AMD EPYC).", "a search for a fragment's poses among spectators with the learned potential PET-MAD (193 atoms): 1,039 s on 16 vCPUs (AMD EPYC).", "r²SCAN+rVV10 single point on a slab in our DFT code, with a search for lower electronic states, 2 runs (162 to 193 atoms): 180 to 557 s each on 16 vCPUs (AMD EPYC, Intel Xeon).", "optB88-vdW single point on a slab in our DFT code, with a search for lower electronic states, 2 runs (162 to 193 atoms): 55 to 95 s each on 16 vCPUs (AMD EPYC, Intel Xeon).", "RPBE single point on a slab in our DFT code, with a search for lower electronic states, 2 runs (162 to 193 atoms): 51 to 73 s each on 16 vCPUs (AMD EPYC, Intel Xeon).", "rev-vdW-DF2 force constants of an adsorbate by finite differences in our DFT code, 6 runs (193 atoms): 941 to 1,575 s each on 16 vCPUs (AMD EPYC, Intel Xeon)."]}